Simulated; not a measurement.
{"formula": "SrP3", "space_group": "C2/m", "property": "point defect", "of": {"defect": "S on P's site", "site": ["P", "8j", 0.1513, 0.2476, 0.987]}, "method": {"name": "HSE06 supercell at one k-point, with the atoms held where r²SCAN left them after a search in PBEsol, and corrected for its size", "program": "VASP 6.6.1, with our DFT code for the band gap and the permittivities, and pydefect 0.10.1 for the correction"}, "notes": ["Only the nearest neighbours are listed, so longer bonds may be left out."], "values": {"host_band_gap_eV": 0.97, "stable_charges": [1, -1], "further_charges_may_be_stable": true, "transition_levels": [{"charges": "+1/-1", "above_valence_band_eV": 0.62, "below_conduction_band_eV": 0.35}]}, "structure": {"cell": {"a": 11.533, "b": 7.442, "c": 8.612, "beta": 103.82}, "sites": [["Sr", "4i", 0.0423, 0, 0.2401], ["Sr", "4i", 0.2933, 0, 0.7234], ["P", "4i", 0.3275, 0, 0.3396], ["P", "4i", 0.4154, 0, 0.1338], ["P", "8j", 0.0976, 0.263, 0.5235], ["P", "8j", 0.1513, 0.2476, 0.987]], "relaxed_in": "r²SCAN", "starting_structure": "a calculated one from the Materials Project"}, "ground_state": {"method": "r²SCAN", "program": "our DFT code", "energy_above_hull_meV_per_atom": 0, "magnetic_order": "none"}, "notes_on_the_results": {"notes": ["Charges from +1 to −1 were calculated, in a supercell of 48 atoms whose images lie 9.9 Å apart. There, at one mean-value k-point, away from Γ, VASP relaxed 13 defect structures with PBEsol, and then, with r²SCAN, the best at each charge that the defect held. A relaxation stops, often at its first step in the second functional, once it is predicted to gain under 4 meV more in the first or 8 meV in the second, and that gain is counted. One that runs out of steps may have up to 50 meV left. The size correction (after Kumagai and Oba) uses a static permittivity of 12.3 to 17.6 by axis. Of three sites it is on the one that is lowest at a charge of +1, by 0.69 and 0.82 eV in PBEsol. Its other charges were started only there, and on another site its levels may differ. Of the four sites that P has, only three were calculated.", "VASP then ran HSE06 on four of the defect's structures and on the perfect cell, with the atoms held. Those are the states that were stable in r²SCAN or might become so, and the hybrid hasn't tested any other charge. The valence-band top is the perfect cell's highest level, moved by r²SCAN's step from its k-point to the true top, and the gap of 1.0 eV is HSE06's by our DFT code.", "As the Fermi level rises through the gap, the defect's charge goes from +1 to −1. (+1/−1) lies 0.62 eV above the valence-band top and 0.35 eV below the conduction-band bottom. It takes more than one electron at once, but there the charge 0 lies 0.00 eV higher, so near that a negative U isn't shown.", "Counting from the valence-band top, the study from r²SCAN's energies, in the same gap, has (+1/0) at 0.55 eV; (0/−1) at 0.68 eV.", "At a charge of +1, it has 2 P at 2.21 Å, where P had 2 P at 2.20 to 2.23 Å. At a charge of −1, it has 1 P at 2.14 Å, where P had 2 P at 2.20 to 2.23 Å (of which 1 P is now 3.26 Å away), and lies 0.6 Å off the site.", "The remaining notes are on the crystal's structure and ground state.", "At its size, the gap in r²SCAN is typically 20 to 40% too narrow, by our tests, and can be under half the real one."], "on_the_method": {"known_error": "Twenty donors' levels were 0.13 eV from measured ones on average, but the eight deeper than 0.1 eV were 0.3 off and the worst 1.2."}}, "run_times": {"this_property": ["Our DFT code, r²SCAN single point (16 atoms, 30 k-points): 11 s on 4 vCPUs (AMD EPYC).", "Our DFT code, HSE06 single point with band energies (16 atoms, 48 k-points, bands at 3 k-points): 2.3 min on 16 vCPUs (Intel Xeon).", "Our DFT code, r²SCAN single point with band energies (16 atoms, 75 k-points, bands at 4 k-points): 8 s on 4 vCPUs (AMD EPYC).", "Our DFT code, r²SCAN DFPT Γ-point phonons, permittivity and Born charges with their ground state (16 atoms, 128 k-points, further k-points of its own for the field's response): 3.6 min on 16 vCPUs (AMD EPYC).", "pydefect, finite-size charge corrections, 18 runs: 2 to 7 s each on 4 vCPUs (AMD EPYC), summing to 52 s.", "Its runs, timed or not, include those on the perfect crystal, and the semilocal search for the defect's structures."]}}